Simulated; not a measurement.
{"molecule": "GeCl2(NMe3)", "what": "The cross section and rate for the ionisation of dichloro(trimethylamine)germanium by electrons, with its polarisability, in the gas", "formula": "C3H9Cl2GeN", "ligands": {"NMe3": "trimethylamine"}, "about": "Each species is calculated as one molecule in vacuum, in its lowest form found. Molecules are chosen to fill series, and some have never been made.", "series": ["The ions of MCl2(NMe3), in the gas", "The ions of GeCl2L (L neutral), in the gas"], "method": {"structure": "The lowest form found of the neutral, a singlet, from starts that the learned potential OrbMol-v2 proposed. It was relaxed in ωB97X-D3(BJ), in PySCF.", "cross_section": "The binary-encounter-Bethe (BEB) model of Kim and Rudd (Phys. Rev. A 50, 3954), a formula with no fitted constant, on the binding and kinetic energies of Hartree–Fock orbitals from PySCF 2.15.1. Those are in def2-TZVP. The level with the largest share (94%) of the orbital that ωB97X-D3(BJ)'s ion lacks is moved to ωB97M-V's vertical ionisation energy, as is any that lies above that, and the others keep Hartree–Fock's energies, which are often too deep. The rates depend strongly on those levels, so they're rougher than the peak. It's the total over all the ions that a collision gives, but leaves out excitation followed by autoionisation. Orbitals of like energies are listed together. Atoms beyond Ne have that basis uncontracted, and SBKJC core potentials, after Huo and Kim (Chem. Phys. Lett. 319, 576). Ionisation from those cores is left out.", "on_G₀W₀'s_levels": "The same sum, on ωB97X-D3(BJ)'s orbitals in that basis, with their binding energies from PySCF's G₀W₀ (density-fitted, by analytic continuation), and with no level moved. Each estimates a band of the photoelectron spectrum, without spin–orbit coupling, though beyond about 20 eV a real band often breaks up into satellites. Levels that DFT puts deeper than 40 eV only keep DFT's energies, and are marked so. A level's make-up is Löwdin's, in the free atoms' orbitals.", "dipole_and_polarisability": "ωB97M-V without its VV10 term, in PySCF, with all electrons in x2c-TZVPPall and diffuse functions. The polarisability is the electronic part alone, from the dipole in small static fields."}, "checks_against_measurements": ["On 13 measured peak cross sections of main-group molecules (etchants, CO2 and halides of Si, Ga, Ge and Sn), BEB on Hartree–Fock's levels is off by a mean of 1.54 Å² (20.6%), and it misses the limits that were set beforehand (20% in values, 50% in their differences, and 85% of those with the right sign). Its mean signed error is -9.8%, and its largest is 3.71 Å². Its differences between related molecules are 38% off, and 10 of the 11 that are clearly not zero have the right sign. On those 13, BEB on G₀W₀'s levels is off by 22.7%, and misses the limits too. On 7 more (alcohols, oxides of nitrogen and C2H2), which are too few to judge, the two are off by 12.5% and 20.6%, or 16.1% and 19.5% with a rough value for SiMe4.", "The rates, and the cross sections away from the peak, aren't checked.", "On 240 measured photoelectron bands up to 20 eV, of 50 small closed-shell molecules with no metal (matched in order), G₀W₀ is off by a mean of 0.24 eV (1.6%) and at most 1.0 eV, which passes the limit of 3% that was set beforehand. On 58 measured first bands of closed shells, many with heavy atoms, G₀W₀ is off by a mean of 0.15 eV (1.3%) and at most 0.5 eV, which passes the limit of 3% that was set beforehand. Radicals' aren't checked.", "On 16 measured polarisabilities (of hydrides, halides, three metallocenes and OsO4), ωB97M-V is off by a mean of 0.31 Å³ (3.6%), which passes the limit of 6% that was set beforehand, as do its trends. It had no case like this one, so this counts as unchecked."], "vertical_ionisation_energy_eV": {"ωB97M-V": 8.84, "PBE0-D3(BJ)": 8.67, "r²SCAN-D4": 8.6, "B2GP-PLYP-D3(BJ)": 8.77, "CCSD(T)": 8.89}, "Hartree–Fock_orbitals_[binding_eV,kinetic_eV,electrons]": [[9.1, 20.2, 2, "moved to the ionisation energy"], [11.2, 24.3, 2], [11.6, 23.7, 2], [11.8, 28.1, 2], [12.4, 21.7, 2], [12.8, 30.0, 2], [13.1, 21.8, 2], [14.9, 34.8, 4], [15.2, 30.1, 2], [16.2, 27.7, 4], [16.9, 18.2, 2], [18.4, 31.3, 4], [19.9, 24.7, 2], [23.4, 37.7, 2], [27.1, 36.7, 4], [28.2, 15.1, 2], [28.8, 13.4, 2], [35.2, 46.3, 2], [307.1, 435.9, 6], [425.7, 602.0, 2]], "BEB_cross_section_Å²": {"10 eV": 0.27, "12 eV": 0.877, "15 eV": 2.99, "20 eV": 7.33, "30 eV": 13.7, "50 eV": 18.8, "70 eV": 19.8, "100 eV": 19.0, "200 eV": 14.8, "500 eV": 8.54, "1000 eV": 5.14}, "its_peak": {"eV": 71, "Å²": 19.8}, "BEB_rate_coefficient_for_Maxwellian_electrons_m³_per_s": {"kT = 2 eV": {"value": 5.5e-16, "with_the_methods'_highest_and_lowest_ionisation_energies": [5.4e-16, 6.1e-16]}, "kT = 3 eV": {"value": 4.2e-15, "with_the_methods'_highest_and_lowest_ionisation_energies": [4.2e-15, 4.5e-15]}, "kT = 5 eV": {"value": 2.7e-14, "with_the_methods'_highest_and_lowest_ionisation_energies": [2.7e-14, 2.8e-14]}, "kT = 10 eV": {"value": 1.4e-13, "with_the_methods'_highest_and_lowest_ionisation_energies": [1.4e-13, 1.4e-13]}}, "on_G₀W₀'s_levels": {"G₀W₀_levels_[binding_eV,kinetic_eV,electrons,make-up]": [[8.9, 22.0, 2, "37% Cl 3p, 27% Ge 4s"], [10.5, 24.5, 2, "99% Cl 3p"], [10.8, 23.9, 2, "97% Cl 3p"], [10.9, 29.0, 2, "74% Cl 3p"], [11.5, 21.7, 2, "79% Cl 3p"], [11.9, 29.5, 2, "39% Cl 3p, 23% N 2p"], [12.3, 22.0, 2, "81% Cl 3p"], [14.2, 33.5, 6, "53% C 2p, 33% H 1s"], [15.2, 28.3, 4, "60% C 2p, 34% H 1s"], [15.7, 18.8, 2, "33% Ge 4s, 30% Cl 3p"], [17.1, 32.3, 4, "48% C 2p, 22% H 1s"], [18.0, 24.1, 2, "31% C 2p, 26% N 2p"], [21.0, 38.4, 2, "34% H 1s, 24% C 2s"], [23.6, 16.1, 2, "83% Cl 3s"], [24.0, 37.3, 4, "45% C 2s, 28% H 1s"], [24.1, 13.4, 2, "81% Cl 3s"], [30.1, 47.0, 2, "44% N 2s, 24% C 2s"], [281.0, 435.5, 6, "99% C 1s", "DFT's"], [394.5, 601.5, 2, "100% N 1s", "DFT's"]], "BEB_cross_section_Å²": {"10 eV": 0.226, "12 eV": 1.21, "15 eV": 3.9, "20 eV": 9.0, "30 eV": 16.1, "50 eV": 21.5, "70 eV": 22.3, "100 eV": 21.3, "200 eV": 16.4, "500 eV": 9.37, "1000 eV": 5.62}, "its_peak": {"eV": 68, "Å²": 22.3}, "BEB_rate_coefficient_for_Maxwellian_electrons_m³_per_s": {"kT = 2 eV": 6.8e-16, "kT = 3 eV": 5.3e-15, "kT = 5 eV": 3.3e-14, "kT = 10 eV": 1.6e-13}, "agreement": "Its first level, at 8.95 eV, is 1% above ωB97M-V's vertical ionisation energy. Its peak is 13% above that on Hartree–Fock's levels, and its rate at kT = 3 eV is 25% above theirs."}, "in_ωB97M-V": {"dipole_moment_D": 6.09, "mean_polarisability_Å³": 16.3}, "atoms_in_ωB97X-D3(BJ)_Å": "Ge 0.000 0.000 0.000; Cl -0.289 -0.140 -2.212; Cl 1.848 1.259 0.029; C 0.183 -2.917 -0.192; N 1.162 -1.838 0.036; C 1.707 -1.921 1.404; C 2.250 -1.913 -0.956; H -0.640 -2.821 0.532; H -0.223 -2.825 -1.207; H 0.660 -3.904 -0.069; H 0.887 -1.822 2.130; H 2.419 -1.099 1.557; H 2.215 -2.887 1.560; H 2.946 -1.082 -0.789; H 2.782 -2.875 -0.859; H 1.824 -1.820 -1.963", "run_times": ["ωB97X-D3(BJ) relaxations of a neutral species, with its vibrations, and its single points in four functionals and with spin–orbit coupling, and its ions at that structure, its Hartree–Fock orbitals and its dipole in small fields, in PySCF (16 atoms): 625 s on 8 vCPUs (Intel Xeon).", "ωB97X-D3(BJ) single points of a neutral and its cation, with the neutral's Hartree–Fock orbitals and G0W0 levels, in PySCF (16 atoms): 131 s on 8 vCPUs (Intel Xeon)."]}